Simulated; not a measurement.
{"formula": "ZrFeIn5", "space_group": "P4/mmm", "property": "altermagnetism and spin splitting", "method": {"name": "r²SCAN", "program": "dft", "known_error": "Its classing of a given order agreed with a second analysis for all 137 antiferromagnets in our tests, so it is as sure as the calculated order and structure."}, "notes": ["In the calculated order, spins are opposed in all of the Fe–Fe pairs at 4.49 Å and in none at 6.35 Å. The real crystal's pattern can be another.", "The remaining notes are on the crystal's structure and ground state.", "r²SCAN puts the magnetic metals Cr, Fe and Co too low in energy beside many of their compounds, so one that has been made can seem unstable, most of all where that element is among its competing phases.", "r²SCAN can give a metal moments that are too large, or that the real one lacks, and can choose the wrong order."], "structure": {"cell": {"a": 4.492, "c": 7.445}, "sites": [["Zr", "1a", 0, 0, 0], ["Fe", "1b", 0, 0, 0.5], ["In", "1c", 0.5, 0.5, 0], ["In", "4i", 0, 0.5, 0.2991]], "relaxed_in": "r²SCAN", "starting_structure": "a guess, made by putting other elements into a known structure and scaling its cell"}, "values": {"is_altermagnet": false, "largest_spin_moment_within_a_sphere_μB": 2.43}, "ground_state": {"method": "r²SCAN", "program": "dft", "energy_above_hull_meV_per_atom": 86, "magnetic_order": "antiferromagnetic"}, "notes_on_the_results": {"notes": ["It isn't an altermagnet, since a translation takes one spin's atoms to the other's, which makes the two spins' bands the same at every k-point. None of the orders that were searched is one."]}}